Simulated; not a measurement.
{"formula": "Ca5TiN4F2", "space_group": "Amm2", "property": "second-order optical susceptibility", "method": {"name": "r²SCAN perturbation theory to third order, for the electrons at low frequency with the ions held", "program": "The DFT code, with our own scripts for the figures over directions", "known_error": "In our tests on 17 crystals with gaps over 1.5 eV in r²SCAN, a main entry was typically 15% from the one measured with infrared light and at worst 3 times it, in NaNO₂, and small entries were far rougher."}, "notes": ["The response has local fields but no excitons, and keeps r²SCAN's own gap, which is about 2.2 eV on its k-mesh, though a mesh can miss the band edges.", "d is half of χ⁽²⁾, in Voigt's notation with x, y and z along a, b and c. Symmetry, and Kleinman's at low frequency, gives the entries that aren't listed, and all change sign in the inverted crystal.", "A powder's d is Kurtz and Perry's root mean square over orientations, which ignores phase matching. The largest d is a size, without its sign.", "Miller's ratio is the powder's d over the cube of the mean linear susceptibility.", "The remaining notes are on the crystal's structure and ground state.", "The gap in r²SCAN is typically 20 to 30% too narrow, by our tests."], "values": {"powder_d_pm_per_V": 9.26, "largest_d_with_pump_and_harmonic_polarised_alike_pm_per_V": 13.2, "light_polarised_for_that_d": "at θ = 58° from z and φ = 90° from x", "d_pm_per_V": {"d32": -12.3, "d31": 8.6, "d33": 6.12}, "refractive_indices_for_light_polarised": {"along a": 2.086, "along b": 2.168, "along c": 2.147}, "miller_ratio_pm_per_V": 0.206}, "structure": {"cell": {"a": 6.901, "b": 9.492, "c": 5.704}, "sites": [["Ca", "2a", 0, 0, 0], ["Ca", "8f", 0.2797, 0.1834, 0.4859], ["Ti", "2b", 0.5, 0, 0.0089], ["N", "4c", 0.2716, 0, 0.2116], ["N", "4e", 0.5, 0.1626, 0.8038], ["F", "4d", 0, 0.1962, 0.7547]], "relaxed_in": "r²SCAN", "starting_structure": "a calculated one from the Alexandria database"}, "ground_state": {"method": "r²SCAN", "program": "dft", "energy_above_hull_meV_per_atom": 106, "magnetic_order": "none"}, "run_times": {"this_property": ["r²SCAN DFPT Raman tensors and χ⁽²⁾ with their ground state (12 atoms, 4×4×4 k-mesh, further k-points of its own for the field's response): 82 s on 16 vCPUs (Intel Xeon)."]}}